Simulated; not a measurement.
{"formula": "MnAs", "space_group": "P6_3/mmc", "property": "relaxed structure and ground state", "method": {"name": "PBE", "program": "dft", "in_general": "The crystal is relaxed with density functional theory in a plane-wave PAW code, using PBE, a GGA functional, with spin. DFT starts from a learned potential's guess (PET-MAD or PET-OMat) where that lies near the starting structure, and from the starting structure too where the guess goes far. A few collinear magnetic orders are tried wherever a moment survives, and the relaxation keeps the starting symmetry unless such an order lowers it. All this is at 0 K, for perfectly ordered crystals, without zero-point energy, spin–orbit coupling, a Hubbard U or long-range dispersion forces.", "caveats": ["It is sometimes given in P6₃mc, a subgroup of this structure's P6₃/mmc."]}, "caution": "Some of these results are doubtful; see the notes after them.", "structure": {"cell": {"a": 3.66, "c": 5.5}, "sites": [["Mn", "2a", 0, 0, 0], ["As", "2c", "1/3", "2/3", 0.25]], "relaxed_in": "PBE", "starting_structure": "a measured one from the Crystallography Open Database", "before_relaxation": {"space_group": "P6_3/mmc", "cell": {"a": 3.71, "c": 5.691}, "sites": [["Mn", "2a", 0, 0, 0], ["As", "2c", "1/3", "2/3", 0.25]]}}, "values": {"volume_Å3_per_atom": 15.95, "density_g_per_cm3": 6.76, "formation_energy_eV_per_atom": -0.213, "band_gap_eV": 0.0, "magnetic_order": "ferromagnetic", "net_spin_moment_μB_per_formula_unit": 2.86, "largest_atomic_spin_moment_μB": 2.87}, "measured": ["Measured at an unlisted temperature: a = 3.710 Å and c = 5.691 Å (Wyckoff, Crystal Structures, volume 1, 1963; COD 9008898). That cell is probably in the old kX units, and so may be 0.2% too short. The relaxed volume is 5.9% smaller."], "notes_on_the_results": {"notes": ["Relaxed MnAs: space group P6_3/mmc, 4 atoms in the primitive cell, 15.95 Å³ per atom, 6.76 g/cm³", "Neighbours: Mn has 6 As at 2.52 Å and 2 Mn at 2.75 Å [MnAs₆ octahedron, angles 87 to 93°]. As has 6 Mn at 2.52 Å.", "Formation energy: −0.213 eV per atom, from α-Mn (space group I-43m, taken as ferrimagnetic, unlike the real metal) and grey As (space group R-3m).", "Magnetism: undecided, since the lowest states are too close to rank with confidence. One has opposed spins and no net moment, and the results here are for another, which is ferromagnetic, with a net moment of 2.86 μB per formula unit (μ₀M = 1.046 T). The moments within atomic spheres, whose radii are about 0.4 of each atom's shortest bond and so grow with it, are Mn 2.87, As −0.11 μB.", "This is the lowest state found from ten collinear starts. On the structure relaxed from parallel spins, rougher runs with fewer k-points give the states these energies in meV per Mn, by the share of Mn–Mn pairs that are opposed: parallel, 0; half at 2.75 Å, none at 3.67 Å and none at 6.36 Å, +4.6; none at 2.75 Å, 1/3 at 3.67 Å and 2/3 at 6.36 Å, +22; none at 2.75 Å, 2/3 at 3.67 Å and 2/3 at 6.36 Å, +53; all at 2.75 Å, none at 3.67 Å and none at 6.36 Å, +63. With each relaxed and with the full k-points, the best other state lies 1.8 meV per Mn higher. The best other state turns over less often than the simplest orders do, as with two layers up and two down, or unevenly, as with one spin in four. The lowest of those simplest orders lies at +27 meV per Mn with the full k-points. The list leaves out further states, from +53 up.", "Band gap (PBE): none, so it is a metal. The density of states at the Fermi level, averaged over about 0.1 eV, is 0.69 per eV per atom. Its spin polarisation is 27%, in favour of the minority spin."]}, "run_times": {"this_calculation": ["The learned potential PET-OMat, first guess at the structure, which DFT may not use (4 atoms): 8 s on 4 vCPUs (Intel Xeon).", "PBE single point, 11 runs: from 4 s (4 atoms, 700 k-points, light settings) to 60 s (8 atoms, 1,944 k-points, spin-polarised) on 4 vCPUs (AMD EPYC), summing to 2.1 min.", "PBE single point, 3 runs (16 atoms, 252 k-points, spin-polarised, light settings): 6 to 20 s each on 16 vCPUs, summing to 41 s.", "PBE relaxation, 3 runs (spin-polarised): from 9 s (4 atoms, 700 k-points, 6 steps) to 26 s (8 atoms, 400 k-points, 5 steps) on 4 vCPUs (AMD EPYC), summing to 44 s.", "PBE relaxation, 3 runs (spin-polarised): from 14 s (4 atoms, 4,332 k-points, 5 steps) to 19 s (8 atoms, 280 k-points, 6 steps) on 16 vCPUs, summing to 50 s.", "PBE single point with band energies (4 atoms, 3,888 k-points, bands at 259 k-points, spin-polarised): 35 s on 4 vCPUs (AMD EPYC).", "Together these used 38 vCPU-minutes."]}}